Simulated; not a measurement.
{"formula": "BaNdGaO4", "space_group": "P2_12_12_1", "property": "effective masses", "method": {"name": "r²SCAN without spin–orbit coupling or phonons, as the bare bands' conductivity masses, averaged over each edge's carriers at 300 K", "program": "Our DFT code and BoltzTraP2 26.3.1"}, "notes": ["A carrier's mass is the harmonic mean over directions.", "The distance to the next band is the least at one k-point, among the states within 0.1 eV of the edge.", "Real 4f levels, which are left out, can lie within the gap, and then take the place of a band edge.", "Coordinates of k are in the reciprocal axes of the conventional cell.", "The remaining notes are on the crystal's structure and ground state.", "Nd is calculated as trivalent, with its 4f electrons held in the core, so their moment and levels are left out. Its PAW file is pslibrary's, regenerated with an added f projector that was set by agreement with VASP.", "The gap in r²SCAN is usually too narrow, but the 4f levels that are left out, above all Pr's and Tb's, can really lie inside a wide gap, and make the real one narrower still."], "caution": "Some of these results are doubtful; see the notes after them.", "structure": {"cell": {"a": 5.861, "b": 7.113, "c": 9.942}, "sites": [["Ba", "4a", 0.0058, 0.0797, 0.4211], ["Nd", "4a", 0.0136, 0.2476, 0.7996], ["Ga", "4a", 0.0134, 0.5347, 0.4172], ["O", "4a", 0.0009, 0.9017, 0.9227], ["O", "4a", 0.1648, 0.7504, 0.4707], ["O", "4a", 0.2436, 0.4469, 0.3036], ["O", "4a", 0.2445, 0.9859, 0.183]], "relaxed_in": "r²SCAN", "starting_structure": "a measured one from the Crystallography Open Database"}, "values": {"electron_mass_mₑ": 0.92, "electron_masses_by_direction_mₑ": {"along b": 0.86, "along c": 0.94, "along a": 0.98}, "electron_density_of_states_mass_mₑ": 1.3, "effective_density_of_conduction_states_at_300_K_per_cm3": 3.5e+19, "conduction_bottom_at": "Γ", "distance_to_the_next_conduction_band_eV": 0.0, "hole_mass_mₑ": 3.8, "hole_masses_by_direction_mₑ": {"along b": 2.5, "along c": 3.9, "along a": 7.1}, "hole_density_of_states_mass_mₑ": 6.2, "effective_density_of_valence_states_at_300_K_per_cm3": 3.9e+20, "valence_top_at": "near k = (0.16, 0, 0)", "distance_to_the_next_valence_band_eV": 0.0}, "ground_state": {"method": "r²SCAN", "program": "our DFT code", "energy_above_hull_meV_per_atom": 0, "magnetic_order_without_4f_moments": "none"}, "notes_on_the_results": {"on_the_method": {"known_error": "We have no test on bands as narrow as its holes', whose masses depend strongly on the functional, and whose real carriers often hop as small polarons."}}, "run_times": {"this_property": ["Our DFT code, r²SCAN single point with band energies, 6 runs (28 atoms, 24 k-points): from 18 s (bands at 30 k-points) to 86 s (bands at 320 k-points) on 16 vCPUs (AMD EPYC), summing to 5.7 min.", "BoltzTraP2, band interpolation and Boltzmann transport (28 atoms, 13 bands, 449 irreducible k-points): 11 s on 4 vCPUs (Intel Xeon).", "Together these used 92 vCPU-minutes."]}}